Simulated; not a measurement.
{"formula": "CsBi2", "space_group": "Fd-3m", "property": "sound speeds, the Debye temperature, and rough estimates of the thermal conductivity", "method": {"name": "Christoffel's equation for sound, starting from the crystal as relaxed in BEEF-vdW", "program": "VASP 6.6.1", "run_in": "BEEF-vdW", "by_quantity": ["Debye temperature, longitudinal speed of sound, transverse speed of sound: BEEF-vdW, from the elastic constants"], "in_general": "The elastic constants, from strained cells in the ground state's own method, give the speeds and the Debye temperature. Cahill's model gives the conductivity of a glass, and Slack's formula a rough one for the crystal, with no scattering calculated and the anharmonicity guessed from Poisson's ratio. In our test on 51 measured crystals, with r²SCAN's elastic constants, Slack's was typically off by a factor of 2.6, either way. The ground state's own program gives the stresses. Our own scripts fit the elastic constants to them, and apply the published formulas."}, "structure": {"origin_choice": 2, "cell": {"a": 9.951}, "sites": [["Cs", "8a", 0.125, 0.125, 0.125], ["Bi", "16d", 0.5, 0.5, 0.5]], "relaxed_in": "BEEF-vdW", "starting_structure": "a calculated one from the Materials Project"}, "values": {"longitudinal_sound_speed_of_a_polycrystal_in_km/s": 2.22, "shear_sound_speed_of_a_polycrystal_in_km/s": 1.14, "Debye_mean_of_the_sound_speeds_in_km/s": 1.27, "highest_sound_speed_in_any_direction_in_km/s": 2.27, "lowest_sound_speed_in_any_direction_in_km/s": 1.09, "acoustic_impedance_of_a_polycrystal_in_MRayl": 16.5, "Debye_temperature_from_the_elastic_constants_in_K": 110, "least_lattice_thermal_conductivity_at_300_K_by_Cahill's_model_in_W/(m_K)": 0.21, "lattice_thermal_conductivity_at_300_K_by_Slack's_formula_in_W/(m_K)": null}, "notes_on_the_results": {"notes": ["Sound, from the elastic constants by VASP's BEEF-vdW: in a polycrystal 2.22 km/s lengthwise and 1.14 in shear, from a bulk modulus of 23.8 GPa, a shear modulus of 9.6 GPa and a density of 7.43 g/cm³. Its acoustic impedance is 16.5 MRayl.", "The three waves' speeds in km/s are 2.27, 1.09 and 1.09 along a. Over all directions they range from 1.09 to 2.27.", "Debye temperature: 110 K, from a mean speed of 1.27 km/s, which is over the single crystal's directions and weights the slowest waves most.", "Cahill's model gives 0.21 W/(m K) at 300 K for the conductivity that its lattice would have as a glass, which is roughly the least that it could have.", "In BEEF-vdW it is a metal, whose electrons carry and scatter heat, so Slack's estimate is left out."]}, "run_times": {"this_calculation": ["The learned potential PET-OMat, finite-difference Hessian to precondition DFT's relaxation, 2 runs (6 atoms): 6 s each on 4 vCPUs (Intel Xeon).", "VASP, BEEF-vdW relaxation in a fixed cell for the elastic constants, 2 runs (6 atoms, 10×10×10 k-mesh): 16 min (3 steps) and 16 min (2 steps) on 16 vCPUs.", "Together these used 8.5 vCPU-hours."]}}